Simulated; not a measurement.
{"formula": "AgZn2GaO4", "space_group": "I-42m", "property": "point defect", "of": {"defect": "Li on Zn's site"}, "method": {"name": "r²SCAN supercell at one k-point, searched from several starting structures in PBEsol, corrected for its size, and set against HSE06's band edges", "program": "VASP 6.6.1, with our DFT code for the band edges and the permittivity, and pydefect 0.10.1 for the correction", "known_error": "Twenty-four acceptors' levels were 0.26 eV from measured ones on average, and mostly too deep; formation energies were 0.5 eV off for Schottky and Frenkel pairs, nearly all in halides, and a like calculation of neutral oxygen vacancies was 0.8 eV off."}, "notes": ["Charges from +1 to −1 were calculated, in a supercell of 64 atoms whose images lie 9.7 Å apart. There, at one mean-value k-point, away from Γ, VASP relaxed eleven defect structures with PBEsol, and then, with r²SCAN, the best at each charge that the defect held. A relaxation stops, often at its first step in the second functional, once it is predicted to gain under 4 meV more in the first or 8 meV in the second, and that gain is counted. One that runs out of steps may have up to 50 meV left. The size correction (after Kumagai and Oba) uses a static permittivity of 9.4 to 10.9 by axis.", "The remaining notes are on the crystal's structure and ground state.", "r²SCAN puts Cu's and Ag's filled d levels too high, so such a compound's gap is typically 0.8 to 1.5 eV too narrow, and can close."], "caution": "Some of these results are doubtful; see the notes after them.", "structure": {"cell": {"a": 4.84, "c": 8.588}, "sites": [["Ag", "2a", 0, 0, 0], ["Zn", "4d", 0, 0.5, 0.25], ["Ga", "2b", 0, 0, 0.5], ["O", "8i", 0.2091, 0.2091, 0.3637]], "relaxed_in": "r²SCAN", "starting_structure": "a calculated one from the Alexandria database"}, "values": {"host_band_gap_eV": 1.65, "stable_charges": [0, -1], "transition_levels": [{"charges": "0/-1", "above_valence_band_eV": 1.09, "below_conduction_band_eV": 0.55}], "formation_energy_with_fermi_level_at_valence_band_top_eV": {"0": 0.6, "-1": 1.69}, "formation_energy_with_fermi_level_in_mid_gap_eV": 0.6, "growth_for_these_energies": {"chemical_potentials_from_elements_at_0_K_eV": {"Li": -3.18, "Zn": -2.71}, "in_equilibrium_with": ["the phases into which the crystal would decompose, in its place", "elemental Ag", "solid ZnO from the Materials Project", "solid AgGaO₂ from the Materials Project", "solid LiGaO₂ from the Materials Project", "solid ZnGa₂O₄ from the Materials Project"]}, "unpaired_electrons": {"0": 1, "-1": 0}}, "ground_state": {"method": "r²SCAN", "program": "our DFT code", "energy_above_hull_meV_per_atom": 79, "magnetic_order": "none"}, "notes_on_the_results": {"notes": ["Aligned by the mean electrostatic potential, HSE06's valence-band top lies 0.85 eV below r²SCAN's, and its conduction-band bottom 0.36 eV above r²SCAN's, whose gap is 0.44 eV with the supercell's settings. Unless it is said below, a deep level stays put while those edges move, so its depth changes by that edge's shift.", "At a charge of −1, it has 4 O at 2.00 Å, where Zn had 4 O at 1.99 Å. At a charge of 0, with one unpaired electron and 66% of the atoms' spin on four Ag and four O, it has 4 O at 2.01 Å, where Zn had 4 O at 1.99 Å.", "By these energies the crystal can't form from O₂ at 1000 K and 1 bar (−1.10 eV for O), so, of the growths that its competing phases allow, the one that needs the least of that gas is taken, whether or not it is the best. These energies put the crystal 79 meV per atom above its competing phases of other formulas, so it is taken as level with them, which narrows the chemical potentials' range or fixes them.", "The following capture's numbers are only for information, and aren't settled, since its level may in truth be shallow. At a charge of −1 the defect can capture a hole from the valence-band top, which frees 1.09 eV. The atoms then move, by 4.1 amu^½ Å in mass-weighted distance, and give 0.22 eV to phonons, so the emission peaks at 0.87 eV. Of that relaxation, 0.15 eV is the correction for the cell's size, mostly for the ions' polarisation beyond it. The motion and its forces are only those within the cell. They relax too little within the cell for the phonons' energy to be told from noise, but by a classical estimate the band is 0.25 eV wide at half its height at 300 K. As it came, that energy is 28 meV, for a Huang–Rhys factor of 7.7, which is only for information. The two states' parabolas cross 0.87 eV up, which is the classical barrier to capture without light. Any error in HSE06's gap passes into these energies.", "These numbers aren't settled, and are only for information. With the Fermi level at the valence-band top, the formation energy came out at 1.60 eV at a charge of +1.", "No growth is in equilibrium with so unstable a crystal. Its own atoms' chemical potentials are on average 0.08 eV higher than those that are used, and one element's may be many times that, which would shift the formation energies, but not the levels.", "The depth of the level (0/−1) is nearly all the valence-band top's move to HSE06's and the size correction, so it may in truth be shallow. Only the nearest neighbours are listed, so longer bonds may be left out."]}, "run_times": {"this_property": ["Our DFT code, r²SCAN single point (8 atoms, 5×5×5 k-mesh): 4 s on 4 vCPUs (AMD EPYC 9R45).", "Our DFT code, HSE06 single point (8 atoms, 6×6×6 k-mesh): 22 s on 16 vCPUs (AMD EPYC).", "Our DFT code, r²SCAN single point with band energies (8 atoms, 6×6×6 k-mesh, bands at 4 k-points): 7 s on 4 vCPUs (AMD EPYC).", "Our DFT code, r²SCAN DFPT Γ-point phonons, permittivity and Born charges with their ground state (8 atoms, 432 k-points, 12×12×12 k-mesh for the density and further k-points of its own for the field's response): 2.1 min on 16 vCPUs (AMD EPYC).", "pydefect, finite-size charge corrections, 17 runs: 2 to 3 s each on 4 vCPUs, summing to 36 s.", "Its runs, timed or not, include those on the perfect crystal, and any on an element, but not those behind its hull of competing phases."]}}